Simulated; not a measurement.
{"formula": "LaSbS2Br2", "space_group": "P2_1/c", "property": "point defect", "of": {"defect": "Br vacancy", "site": ["Br", "4e", 0.4223, 0.1208, 0.3685]}, "method": {"name": "r²SCAN+rVV10 supercell at one k-point, searched from several starting structures in PBEsol, corrected for its size, and set against HSE06's band edges", "program": "VASP 6.6.1, with our DFT code for the band edges and the permittivity, and pydefect 0.10.1 for the correction", "known_error": "Seven anion vacancies' levels were 0.6 eV from measured ones on average; formation energies were 0.5 eV off for Schottky and Frenkel pairs, nearly all in halides, and a like calculation of neutral oxygen vacancies was 0.8 eV off."}, "notes": ["Charges from +1 to −1 were calculated, in a supercell of 96 atoms whose images lie 12.7 Å apart. There, at one mean-value k-point, away from Γ, VASP relaxed eight defect structures with PBEsol, and then, with r²SCAN+rVV10, the best at each charge that the defect held. A relaxation stops, often at its first step in the second functional, once it is predicted to gain under 4 meV more in the first or 8 meV in the second, and that gain is counted. One that runs out of steps may have up to 50 meV left. The size correction (after Kumagai and Oba) uses a static permittivity of 9.7 to 13.4 by axis. Of three sites it is on the one that is lowest at a charge of +1, by 0.07 and 0.08 eV in PBEsol. Its other charges were started only there, and on another site its levels may differ. Of the four sites that Br has, only three were calculated.", "The remaining notes are on the crystal's structure and ground state.", "The gap in r²SCAN+rVV10 is typically 20 to 30% too narrow, by our tests."], "caution": "Some of these results are doubtful; see the notes after them.", "structure": {"cell": {"a": 8.796, "b": 9.226, "c": 17.235, "beta": 104.43}, "sites": [["La", "4e", 0.1125, 0.1307, 0.2354], ["La", "4e", 0.3775, 0.6239, 0.256], ["Sb", "4e", 0.2277, 0.6584, 0.9462], ["Sb", "4e", 0.2328, 0.0464, 0.9569], ["S", "4e", 0.0287, 0.6498, 0.4492], ["S", "4e", 0.1613, 0.6699, 0.8017], ["S", "4e", 0.1644, 0.0703, 0.8121], ["S", "4e", 0.4262, 0.6481, 0.4483], ["Br", "4e", 0.0532, 0.617, 0.1261], ["Br", "4e", 0.3375, 0.5668, 0.6573], ["Br", "4e", 0.3419, 0.1801, 0.6647], ["Br", "4e", 0.4223, 0.1208, 0.3685]], "relaxed_in": "r²SCAN+rVV10", "starting_structure": "a measured one from the Crystallography Open Database"}, "values": {"host_band_gap_eV": 2.99, "stable_charges": [1, 0, -1], "further_charges_may_be_stable": true, "transition_levels": [{"charges": "+1/0", "above_valence_band_eV": 2.21, "below_conduction_band_eV": 0.77, "kind": "electron localised at the defect"}, {"charges": "0/-1", "above_valence_band_eV": 2.35, "below_conduction_band_eV": 0.64}], "formation_energy_with_fermi_level_at_valence_band_top_eV": {"+1": -0.47, "0": 1.74, "-1": 4.09}, "formation_energy_with_fermi_level_in_mid_gap_eV": 1.02, "growth_for_these_energies": {"favours_the_defect": "most", "chemical_potentials_from_elements_at_0_K_eV": {"Br": -1.28}, "in_equilibrium_with": ["elemental Sb", "solid Sb₂S₃ from the Materials Project", "solid La₂S₃ from the Materials Project"]}, "opposite_growth": {"chemical_potentials_from_elements_at_0_K_eV": {"Br": -1.08}, "in_equilibrium_with": ["Br₂ gas at 1000 K and 1 bar"], "adds_to_formation_energy_eV": 0.2}, "unpaired_electrons": {"+1": 0, "0": 1, "-1": 0}, "capture_of_a_carrier": {"charge_before": 0, "captures": "hole", "zero_phonon_line_eV": 2.21, "relaxation_energy_eV": 0.93, "mean_phonon_energy_meV": 17, "huang_rhys_factor": 53.6, "classical_barrier_to_nonradiative_capture_eV": 0.45, "emission_peak_if_radiative_eV": 1.29, "emission_width_at_300_K_eV": 0.52}}, "ground_state": {"method": "r²SCAN+rVV10", "program": "our DFT code", "energy_above_hull_meV_per_atom": 0, "magnetic_order": "none"}, "notes_on_the_results": {"notes": ["Aligned by the mean electrostatic potential, HSE06's valence-band top lies 0.31 eV below r²SCAN+rVV10's, and its conduction-band bottom 0.23 eV above r²SCAN+rVV10's, whose gap is 2.46 eV with the supercell's settings. These values leave out spin–orbit coupling, which narrows the ground state's gap by 0.07 eV. Unless it is said below, a deep level stays put while those edges move, so its depth changes by that edge's shift.", "At the level (+1/0) the electron is localised on a single Sb (one with 3 S neighbours). Its energy is taken from the orbital that it fills, in the distorted cell with that orbital empty, since r²SCAN would spread it out, and moves with the conduction-band bottom from r²SCAN to HSE06.", "At a charge of +1, its 2 nearest La (at first 3.09 Å away) move about 0.2 Å outwards, its 3 nearest S (at first 3.53 to 3.77 Å away) move about 0.15 Å inwards, its nearest Sb (at first 3.54 Å away) moves about 0.1 Å outwards, and its 2 nearest Br (at first 3.60 to 3.67 Å away) move about 0.2 Å inwards. At a charge of −1, one Sb atom nearby moves 1.0 Å towards the site, and then has 2 S at 2.50 Å. At a charge of 0 the defect has the localised electron. 51% of its orbital is on one Sb, with 12% on one S, 9% on another Sb and 6% on one Br nearby. The first Sb's 3 bonds to S, of 2.43 to 2.50 Å, change by between −0.05 and +0.53 Å. The Sb moves 0.47 Å relative to those neighbours.", "At a charge of 0 the defect can capture a hole from the valence-band top, which frees 2.21 eV. The atoms then move, by 8.3 amu^½ Å in mass-weighted distance, and give 0.93 eV to phonons, so the emission peaks at 1.29 eV. Of that relaxation, 0.13 eV is the correction for the cell's size, mostly for the ions' polarisation beyond it. The motion and its forces are only those within the cell. By the forces that set off that motion, the phonons' mean energy is 17 meV, and so the Huang–Rhys factor is 54. That makes the band 0.30 eV wide at half its height in the cold, and 0.52 eV at 300 K. The two states' parabolas cross 0.45 eV up, which is the classical barrier to capture without light. Any error in HSE06's gap passes into these energies. Stiff modes rule the phonons' mean energy, so the Huang–Rhys factor is a lower bound. The hole is taken from its band's edge, though by this method it first traps itself in this crystal, by perhaps 0.19 eV, which would lower the zero-phonon line by as much. In our tests in GaN, this method's emission peaks were 0.15 to 0.9 eV too low.", "With the Fermi level at the conduction-band bottom, S on Br's site and a distant vacancy of S together cost 1.4 eV less, so there this vacancy may turn into such a pair. By this method an electron also traps itself in the perfect crystal, by 0.49 eV, so no more than the rest of its depth binds it to the defect.", "Br₂ is taken as no richer than at 1000 K and 1 bar, and all else is at 0 K. With the Fermi level less than 0.47 eV above the valence-band top its energy is below zero, so it would form until it had pushed the Fermi level back.", "The charge 0 is stable by only 0.07 eV, which is within this method's error, so it may not be stable at all. Only the nearest neighbours are listed, so longer bonds may be left out. HSE06 often makes so wide a gap too narrow, by a few tenths of an eV or, in the widest, by over 2 eV, so levels may lie further from one edge or both than is given, and one just inside the true gap may be missed. The edges' error also passes into the formation energies of charged states, and of those with a shallow or localised carrier."]}, "run_times": {"this_property": ["Our DFT code, r²SCAN single point, 2 runs (48 atoms): 24 s (36 k-points) and 37 s (12 k-points) on 16 vCPUs.", "Our DFT code, r²SCAN single point with band energies, 2 runs (48 atoms, 12 k-points): 36 s (bands at 38 k-points) and 37 s (bands at 37 k-points) on 16 vCPUs (AMD EPYC).", "Our DFT code, HSE06 single point with band energies (48 atoms, 4 k-points, bands at 3 k-points): 15 min on 32 vCPUs (Intel Xeon).", "Our DFT code, r²SCAN single point with band energies (48 atoms, 16 k-points, bands at 4 k-points): 39 s on 16 vCPUs (Intel Xeon).", "Our DFT code, r²SCAN DFPT Γ-point phonons, permittivity and Born charges with their ground state (48 atoms, 12 k-points, further k-points of its own for the field's response): 15 min on 16 vCPUs (Intel Xeon).", "pydefect, finite-size charge corrections, 12 runs: 2 to 6 s each on 4 vCPUs, summing to 36 s.", "Its runs, timed or not, include those on the perfect crystal, and any on an element, but not those behind its hull of competing phases."]}}